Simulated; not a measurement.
{"material": "amorphous SiO₂/largely crystalline HfO₂ with an oxide layer of Mo, at 10.9×10¹⁴ cations/cm²", "family": "thinner and thicker dipole layers between amorphous silica and largely crystalline hafnia", "design": {"dopant": "Mo", "codopant": null, "share": 50, "cations": 12}, "added_cations_1e14_per_cm2": {"Mo": 10.88}, "method": "Learned potentials made this structure. NEP89 quenched the two films, and PET-MAD relaxed them, and then, with every mass set to 25 u, melted the middle of the stack at 5000 K, held it at 3200 K for 4.5 ps, cooled it to 1400 K in 9 ps and then to 100 K, and relaxed it. r²SCAN at 500 eV (PAW, Γ point, dipole correction) then relaxed it for up to 12 steps, towards 0.12 eV/Å. Atoms tagged 0 stayed where the potentials put them, and those tagged 2 moved as one body. The undoped stacks' and crystalline oxides' values were calculated beforehand in the DFT code, with the same PAW files. A threshold shift is the vacuum step of a blank, which is the same stack with a layer of HfO₂, less this stack's. The blank's layer has as many cations as this one. What HSE06 adds to the blank is taken from a blank with eight. No cell was tested for whether bonds still join the silica to the hafnia.", "check_against_measurements": "At this dose the method failed its check. With La, Al and Y, mean shifts from the blank were 0.37 V off, where predicting no shift gives 0.29, though the three came out in the measured order. From the stack with no layer, which wasn't the check's zero, they were 0.20 V off. The measured values were interpolated or scaled from other doses, and the other elements and quantities are unchecked at this one. No measured shift was compared for Mo.", "limits": "There is no silicon channel, gate metal or fixed charge, and the layer was put at the interface by hand. The potentials have no explicit long-range electrostatics. PET-MAD's energies favour large dipoles more than r²SCAN's do, so it probably exaggerates differences between layers. The slab's free faces can set its gap. The melt's height is fixed by an assumed volume for each oxide, which the added thickness mostly repeats.", "note": "This is one small glass. Its step scatters from glass to glass by 0.6 to 1.2 V, depending on the layer, so only the mean of many is a prediction. A state's shares are as the DFT code divides it among the atoms, and another division would give other shares.", "zero_of_the_shifts": "The blank only adds HfO₂ to HfO₂, which should shift nothing, yet its vacuum step lies 0.41 ± 0.05 V from that of the stack with no layer, for an unknown cause. So the zero of these shifts is unsure by about that much, and those from the blank were mostly more negative than the measured ones.", "threshold_shift_of_all_cells_V": {"mean": -0.455, "standard_error": 0.092, "cells": 126, "mean_from_the_stack_with_no_layer": -0.041}, "r2SCAN": {"vacuum_step_hafnia_less_silica_eV": -1.614, "slab_gap_eV": 2.508, "highest_filled_state_shares": {"O": 0.95, "Si": 0.0, "Hf": 0.05, "Mo": 0.0}, "lowest_empty_state_shares": {"O": 0.39, "Si": 0.01, "Hf": 0.0, "Mo": 0.6}, "threshold_shift_V": -0.256, "largest_force_left_eV_per_angstrom": 1.119, "dopants": {"Mo": {"effective_coordination_number": 4.08, "oxygen_bond_angstrom": 1.798, "share_of_its_oxygens_on_Si": 0.13, "share_of_its_oxygens_on_Hf": 0.37}}, "Si_O_Si_bridges": 45, "oxygens_on_one_Si": 6, "O_O_bonds": 0}, "structure_from_the_learned_potentials": {"cell_angstrom": [10.5, 10.5, 33.0], "elements": "O Si Si O Si Si O O O O O O O O Si Si O Si O O Si O Si O O O O O O O O O Si Si Si Si O Si O O O O O O O O O Si Si Si O O Si O Si Si Si O O Si O Si O O O O O O O O Si O O O O Hf O Hf Hf O O Hf O O Hf O O O O O O O O O Hf O O O O Hf Hf O Hf Hf Hf O O Hf O Hf O O Hf Hf Hf O Hf O Hf Hf O Hf O O O O O O O O O O O O Hf O O Hf O O Hf Hf O O O Mo O O O O O O O Mo Mo Mo O O O O O O O O Mo Mo O O O Mo O O O O Mo O Mo O O Mo O O Mo O O O Mo O O O O O", "tags": "001111010100100111101010100001111000001110011111100001000101111000001001212112212111211222221112121212211222212222211212111111122121111222211212111111111111111111111111111111111111111111111111", "positions_angstrom": [[3.792, 8.636, 7.749], [7.759, 6.128, 6.016], [9.808, 1.282, 9.625], [9.384, 0.585, 15.68], [0.003, 8.784, 9.035], [2.25, 9.395, 11.061], [2.529, 9.743, 5.82], [3.99, 5.105, 9.903], [0.84, 8.974, 7.623], [9.642, 7.399, 9.044], [9.82, 1.981, 8.152], [0.315, 0.647, 6.132], [1.134, 8.653, 10.174], [5.934, 2.507, 5.726], [5.158, 8.145, 8.49], [6.424, 0.173, 11.782], [8.677, 2.23, 10.369], [3.166, 1.219, 9.158], [7.661, 4.165, 16.298], [5.305, 6.587, 8.108], [0.702, 4.86, 12.427], [7.894, 6.068, 7.627], [5.884, 3.043, 11.576], [7.062, 10.428, 5.68], [6.013, 2.826, 9.974], [6.581, 5.103, 5.568], [7.075, 1.338, 7.878], [5.059, 8.904, 5.443], [7.426, 7.683, 5.607], [5.259, 8.164, 10.085], [3.236, 8.286, 11.646], [6.421, 0.249, 10.162], [8.646, 3.754, 10.952], [0.003, 4.905, 6.155], [1.467, 10.311, 6.905], [2.9, 5.617, 5.949], [6.392, 8.9, 7.748], [5.436, 4.038, 6.033], [4.44, 3.721, 11.927], [7.001, 10.5, 14.76], [0.556, 1.424, 10.692], [0.161, 3.307, 6.002], [8.515, 2.015, 5.829], [7.268, 3.898, 11.872], [1.533, 10.12, 12.303], [2.026, 2.077, 12.981], [2.929, 2.65, 9.914], [0.883, 1.095, 12.291], [6.08, 1.442, 9.121], [7.073, 1.446, 6.26], [10.377, 5.223, 7.754], [4.625, 1.343, 8.457], [3.629, 8.592, 6.113], [8.717, 4.917, 9.828], [6.535, 8.962, 6.109], [9.963, 1.967, 6.532], [4.356, 5.309, 8.373], [1.933, 4.618, 11.409], [9.2, 5.596, 5.434], [3.267, 3.967, 10.792], [3.124, 0.006, 10.232], [4.836, 8.13, 11.653], [9.632, 10.164, 9.35], [1.372, 5.433, 5.481], [4.016, 4.548, 5.362], [2.956, 5.472, 7.575], [5.168, 4.098, 7.649], [2.117, 0.875, 7.979], [7.951, 0.106, 12.336], [3.246, 7.139, 5.542], [9.157, 5.873, 8.607], [5.553, 9.432, 12.306], [4.304, 7.472, 27.638], [0.756, 4.376, 24.074], [0.807, 10.286, 27.593], [6.181, 10.257, 23.522], [4.172, 9.156, 24.041], [0.806, 3.666, 26.103], [4.307, 8.918, 26.116], [0.808, 9.674, 20.532], [6.058, 5.081, 25.621], [0.78, 8.163, 22.009], [7.873, 9.064, 24.01], [8.549, 5.825, 14.194], [4.305, 3.666, 26.105], [7.08, 6.936, 20.353], [0.878, 1.375, 23.421], [6.058, 10.331, 25.631], [0.805, 5.032, 27.578], [7.804, 10.286, 27.592], [7.808, 5.033, 27.578], [2.556, 5.08, 25.622], [7.667, 1.078, 23.532], [4.209, 9.661, 16.409], [2.607, 0.038, 23.419], [7.803, 2.228, 27.634], [4.483, 6.216, 23.689], [7.803, 7.473, 27.636], [7.808, 3.9, 23.992], [6.055, 6.328, 27.208], [7.934, 7.926, 21.977], [4.304, 2.226, 27.636], [0.806, 8.92, 26.118], [9.456, 0.286, 23.55], [6.07, 4.932, 23.48], [2.557, 2.552, 25.821], [9.556, 7.805, 25.826], [7.806, 8.919, 26.117], [9.555, 10.332, 25.636], [4.194, 2.604, 21.954], [6.055, 7.805, 25.825], [2.555, 10.332, 25.634], [9.555, 6.327, 27.208], [9.554, 1.085, 27.217], [2.555, 6.328, 27.208], [7.558, 6.517, 17.605], [2.61, 10.323, 19.926], [0.806, 2.228, 27.633], [9.366, 10.371, 20.2], [6.055, 1.081, 27.215], [2.662, 8.551, 18.797], [9.391, 5.114, 23.474], [5.516, 1.131, 17.907], [2.775, 0.835, 18.157], [0.953, 9.239, 23.862], [4.543, 1.032, 23.216], [2.783, 9.148, 21.856], [9.555, 2.553, 25.822], [4.31, 10.284, 27.59], [4.261, 6.532, 20.786], [4.307, 5.032, 27.578], [5.842, 1.816, 20.751], [9.035, 8.343, 20.001], [9.804, 6.862, 22.556], [4.148, 7.71, 22.412], [9.556, 5.08, 25.62], [6.054, 2.553, 25.822], [7.804, 3.667, 26.103], [2.556, 7.806, 25.826], [9.492, 9.367, 22.146], [2.622, 5.065, 23.574], [2.556, 1.083, 27.216], [1.123, 6.831, 20.364], [0.806, 7.472, 27.637], [4.634, 10.106, 20.003], [6.273, 0.437, 19.739], [7.5, 6.234, 23.065], [1.062, 9.34, 16.299], [7.911, 0.764, 18.974], [1.046, 4.321, 13.896], [2.637, 1.187, 21.529], [5.941, 4.634, 14.242], [9.891, 4.017, 11.94], [9.178, 7.24, 13.143], [1.985, 6.904, 18.816], [4.571, 4.917, 19.842], [0.914, 2.484, 20.058], [6.462, 9.016, 18.526], [5.973, 8.503, 22.388], [7.97, 2.512, 14.139], [3.641, 1.76, 15.414], [8.132, 7.493, 11.854], [3.238, 5.558, 18.599], [2.152, 6.824, 22.838], [2.286, 3.015, 14.629], [4.225, 6.054, 14.09], [5.39, 4.323, 21.667], [5.846, 1.608, 12.321], [5.917, 4.781, 18.862], [4.07, 0.747, 16.909], [4.675, 6.969, 15.417], [9.692, 1.326, 21.628], [7.282, 10.079, 21.071], [3.477, 4.355, 14.855], [8.39, 0.7, 14.097], [4.286, 3.676, 23.915], [10.136, 9.963, 16.95], [9.314, 8.749, 13.969], [0.006, 0.342, 18.459], [7.582, 4.27, 14.649], [0.851, 6.728, 17.583], [0.225, 6.442, 12.461], [7.614, 7.722, 18.787], [5.154, 6.815, 12.556], [1.266, 2.735, 15.922], [10.103, 1.131, 13.217], [0.674, 2.588, 21.717], [9.035, 8.682, 17.419], [3.833, 3.292, 19.966], [2.342, 3.638, 22.146], [2.67, 6.578, 13.712], [10.018, 3.952, 21.889]]}, "structure_after_r2SCAN": {"cell_angstrom": [10.5, 10.5, 33.0], "elements": "O Si Si O Si Si O O O O O O O O Si Si O Si O O Si O Si O O O O O O O O O Si Si Si Si O Si O O O O O O O O O Si Si Si O O Si O Si Si Si O O Si O Si O O O O O O O O Si O O O O Hf O Hf Hf O O Hf O O Hf O O O O O O O O O Hf O O O O Hf Hf O Hf Hf Hf O O Hf O Hf O O Hf Hf Hf O Hf O Hf Hf O Hf O O O O O O O O O O O O Hf O O Hf O O Hf Hf O O O Mo O O O O O O O Mo Mo Mo O O O O O O O O Mo Mo O O O Mo O O O O Mo O Mo O O Mo O O Mo O O O Mo O O O O O", "tags": "001111010100100111101010100001111000001110011111100001000101111000001001212112212111211222221112121212211222212222211212111111122121111222211212111111111111111111111111111111111111111111111111", "positions_angstrom": [[3.792, 8.636, 7.749], [7.759, 6.128, 6.016], [9.792, 1.271, 9.606], [9.327, 0.325, 15.435], [0.012, 8.773, 9.035], [2.242, 9.392, 11.069], [2.529, 9.743, 5.82], [4.014, 5.116, 9.904], [0.84, 8.974, 7.623], [9.642, 7.396, 9.052], [9.82, 1.981, 8.152], [0.315, 0.647, 6.132], [1.165, 8.626, 10.154], [5.934, 2.507, 5.726], [5.158, 8.145, 8.49], [6.428, 0.208, 11.814], [8.667, 2.208, 10.372], [3.167, 1.214, 9.159], [8.11, 3.6, 16.755], [5.305, 6.587, 8.108], [0.741, 4.806, 12.386], [7.894, 6.068, 7.627], [5.913, 3.08, 11.547], [7.062, 10.428, 5.68], [6.001, 2.834, 9.948], [6.581, 5.103, 5.568], [7.075, 1.338, 7.878], [5.059, 8.904, 5.443], [7.426, 7.683, 5.607], [5.228, 8.161, 10.098], [3.239, 8.319, 11.711], [6.457, 0.268, 10.188], [8.648, 3.749, 10.937], [0.003, 4.905, 6.155], [1.467, 10.311, 6.905], [2.9, 5.617, 5.949], [6.392, 8.9, 7.748], [5.436, 4.038, 6.033], [4.474, 3.753, 11.927], [6.788, 11.396, 14.784], [0.574, 1.43, 10.613], [0.161, 3.307, 6.002], [8.515, 2.015, 5.829], [7.274, 3.928, 11.82], [1.439, 10.114, 12.266], [2.067, 2.062, 12.822], [2.96, 2.647, 9.91], [0.862, 1.12, 12.209], [6.082, 1.44, 9.124], [7.073, 1.446, 6.26], [10.377, 5.223, 7.754], [4.625, 1.343, 8.457], [3.629, 8.592, 6.113], [8.72, 4.901, 9.805], [6.535, 8.962, 6.109], [9.963, 1.967, 6.532], [4.356, 5.309, 8.373], [1.98, 4.611, 11.382], [9.2, 5.596, 5.434], [3.31, 3.961, 10.779], [3.12, 0.008, 10.246], [4.841, 8.143, 11.682], [9.63, 10.147, 9.357], [1.372, 5.433, 5.481], [4.016, 4.548, 5.362], [2.956, 5.472, 7.575], [5.168, 4.098, 7.649], [2.117, 0.875, 7.979], [7.91, 0.142, 12.498], [3.246, 7.139, 5.542], [9.157, 5.873, 8.607], [5.568, 9.453, 12.311], [4.552, 6.828, 26.82], [1.007, 3.747, 23.255], [1.054, 9.642, 26.775], [6.428, 9.594, 22.672], [4.439, 8.505, 23.215], [1.054, 3.022, 25.285], [4.554, 8.274, 25.298], [1.04, 9.106, 19.778], [6.306, 4.437, 24.803], [1.015, 7.552, 21.225], [8.112, 8.403, 23.172], [8.901, 5.731, 14.387], [4.553, 3.021, 25.287], [7.334, 6.298, 19.352], [1.109, 0.764, 22.642], [6.305, 9.687, 24.813], [1.053, 4.388, 26.76], [8.051, 9.642, 26.774], [8.056, 4.389, 26.76], [2.804, 4.436, 24.804], [7.889, 0.43, 22.821], [4.62, 9.487, 15.385], [2.887, -0.622, 22.646], [8.051, 1.584, 26.816], [4.728, 5.601, 22.854], [8.051, 6.829, 26.818], [8.058, 3.283, 23.165], [6.302, 5.684, 26.39], [8.159, 7.271, 21.076], [4.551, 1.582, 26.818], [1.054, 8.276, 25.3], [9.645, -0.396, 22.76], [6.309, 4.322, 22.659], [2.804, 1.907, 25.003], [9.804, 7.161, 25.008], [8.053, 8.275, 25.299], [9.802, 9.688, 24.818], [4.45, 1.979, 21.203], [6.302, 7.161, 25.007], [2.802, 9.688, 24.816], [9.802, 5.682, 26.39], [9.802, 0.44, 26.399], [2.803, 5.684, 26.39], [7.354, 6.079, 16.502], [2.788, 9.859, 19.123], [1.053, 1.584, 26.814], [9.611, 9.808, 19.439], [6.302, 0.436, 26.397], [3.01, 8.039, 18.104], [9.655, 4.432, 22.608], [5.776, 0.744, 17.356], [3.086, 0.276, 17.334], [1.18, 8.615, 23.059], [4.809, 0.386, 22.432], [3.019, 8.553, 21.057], [9.802, 1.909, 25.004], [4.557, 9.64, 26.772], [4.369, 5.946, 19.901], [4.554, 4.388, 26.76], [6.264, 1.393, 20.17], [9.134, 7.84, 19.139], [10.04, 6.207, 21.714], [4.364, 7.078, 21.555], [9.804, 4.436, 24.802], [6.301, 1.908, 25.004], [8.052, 3.023, 25.285], [2.804, 7.162, 25.008], [9.704, 8.699, 21.317], [2.864, 4.445, 22.754], [2.803, 0.439, 26.398], [1.312, 6.326, 19.503], [1.053, 6.828, 26.819], [4.853, 9.767, 19.35], [6.521, 0.024, 19.102], [7.734, 5.538, 22.082], [1.252, 8.965, 15.405], [8.151, 0.231, 18.282], [1.109, 4.255, 13.846], [2.863, 0.594, 20.873], [6.121, 4.511, 14.842], [9.943, 3.991, 11.865], [9.276, 7.055, 13.193], [2.279, 6.405, 18.028], [4.65, 4.265, 19.045], [1.196, 1.449, 19.298], [6.698, 8.492, 17.791], [6.215, 7.803, 21.517], [8.348, 2.95, 14.176], [3.844, 1.7, 14.941], [8.079, 7.229, 12.029], [3.283, 4.838, 17.814], [2.382, 6.2, 22.023], [2.394, 2.944, 14.478], [4.264, 6.051, 14.152], [5.501, 3.792, 20.858], [5.862, 1.655, 12.307], [5.957, 4.249, 18.017], [4.436, 0.456, 16.169], [4.699, 6.788, 15.602], [9.863, 0.696, 20.931], [7.462, 9.553, 20.404], [3.574, 4.306, 14.674], [8.356, 1.09, 14.08], [4.528, 3.036, 23.102], [10.233, 9.285, 16.061], [9.41, 8.593, 13.983], [0.176, -0.487, 17.61], [7.787, 4.402, 15.288], [1.177, 6.338, 16.764], [0.317, 6.395, 12.398], [7.782, 7.171, 17.835], [5.169, 6.843, 12.621], [1.499, 2.59, 15.839], [10.08, 1.285, 13.118], [0.987, 1.814, 20.964], [9.291, 7.857, 16.623], [4.072, 2.563, 19.183], [2.577, 3.036, 21.309], [2.722, 6.65, 13.866], [10.376, 3.24, 21.062]]}, "run_times": ["melt and quench of 2 cells with the learned potential PET-MAD, 64 runs (192 atoms): 2,609 to 7,186 s each on 4 vCPUs (AMD EPYC, Intel Xeon).", "r²SCAN relaxation, 127 runs (192 atoms): 134 to 1,825 s each on 16 vCPUs (AMD EPYC, Intel Xeon).", "HSE06 single point, 4 runs (192 atoms): 673 to 874 s each on 16 vCPUs (AMD EPYC)."]}